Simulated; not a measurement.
{"formula": "Y2Br2F", "space_group": "C2/m", "property": "spin–orbit splittings at the band edges", "method": {"name": "r²SCAN with spin–orbit coupling", "program": "dft", "known_error": "In our tests on 11 semiconductors with no atom heavier than tellurium, r²SCAN's split-off energies were typically 5% under the measured ones (in Carrier and Wei, arXiv:cond-mat/0403409), while its gaps are usually too narrow, and its spin splittings have had only one test against measurement (Sakano et al., arXiv:1205.3005)."}, "notes": ["The bands, and so the gap, were made self-consistent with spin–orbit coupling, with no atom moved.", "The crystal has an inversion, which with time reversal keeps every level twofold, so no band's spins are split.", "Coordinates of k are in the reciprocal axes of the conventional cell."], "caution": "The crystal's structure or ground state is in some doubt; see the notes after the results.", "values": {"r²SCAN_gap_without_the_coupling_eV": 0.74, "r²SCAN_gap_with_the_coupling_eV": 0.74, "valence_top_at": "near k = (0, 0.22, 0.5)", "conduction_bottom_at": "near k = (0.67, 0.42, 0.04)", "valence_spin_splitting_meV": 0, "valence_spin_splitting_coefficient_α_eV_Å": 0, "conduction_spin_splitting_meV": 0, "conduction_spin_splitting_coefficient_α_eV_Å": 0}, "structure": {"cell": {"a": 14.974, "b": 3.794, "c": 11.469, "beta": 127}, "sites": [["Y", "4i", 0.0916, 0, 0.4647], ["Y", "4i", 0.3553, 0, 0.2219], ["Br", "4i", 0.1241, 0, 0.9615], ["Br", "4i", 0.2277, 0, 0.3395], ["F", "4i", 0.4612, 0, 0.6765]], "relaxed_in": "r²SCAN+rVV10", "starting_structure": "a calculated one from the Open Quantum Materials Database"}, "ground_state": {"method": "r²SCAN+rVV10", "program": "dft", "energy_above_hull_meV_per_atom": 35, "magnetic_order": "none"}, "notes_on_the_results": {"notes": ["Without the coupling, neither edge is a threefold level that lies clear of the other bands, so no split-off energy is given.", "The remaining notes are on the crystal's structure and ground state.", "At its size, the gap in r²SCAN+rVV10 is typically 20 to 40% too narrow, by our tests, and can be under half the real one."]}, "run_times": {"this_property": ["r²SCAN single point, 2 runs (10 atoms): 6 s (40 k-points) and 18 s (144 k-points) on 4 vCPUs.", "r²SCAN single point with band energies, 2 runs (10 atoms, 108 k-points): 9 s (bands at 53 k-points) and 12 s (bands at 158 k-points) on 16 vCPUs (Intel Xeon).", "r²SCAN single point with band energies (10 atoms, 108 k-points, bands at 15 k-points): 10 s on 4 vCPUs (Intel Xeon).", "r²SCAN+SOC single point with band energies (10 atoms, 81 k-points, with a search for the band edges over many further k-points): 18 s on 16 vCPUs (Intel Xeon).", "Together these used 13 vCPU-minutes."]}}